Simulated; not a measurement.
{"formula": "NiRhAs", "space_group": "P4/nmm", "property": "phonon spectrum", "method": {"name": "harmonic phonons by finite displacements in r²SCAN", "program": "The DFT code for the forces and phonopy 4.13 for the interpolation, with our own scripts for the force constants and sums", "known_error": "In our tests on crystals that r²SCAN makes metals without moments, the entropy at 298 K was typically 2% from the measured one and at worst 13% too low (13 crystals), the highest optical frequency at Γ, without any longitudinal shift, typically 4% and at worst 14% (14), and the zone's boundary wasn't tested."}, "notes": ["The force constants are from frozen waves at 12 distinct wavevectors, on a superlattice that is at least 12 Å across.", "The electrons are smeared by 0.15 eV, which weakens any anomaly that comes from the Fermi surface.", "The sums over the modes are given whether or not the crystal survives to each temperature, and leave out anharmonicity, thermal expansion and the electrons' part.", "The k-points can move a metal's low modes far: in our tests a denser mesh raised one by half in one metal, and made a large imaginary one real in another.", "An instability that the Fermi surface causes between the calculated wavevectors could be missed, as could a weak one to a uniform strain.", "The Debye temperature is that of a Debye spectrum with the same mean frequency, and can lie far from the usual one, which rests on the sound waves.", "The dispersion's lines are in the reciprocal axes of the conventional cell, and run from Γ up to the wave that doubles the primitive cell. A point with * is interpolated, which is least sure for the lowest branches, and can make a real mode imaginary."], "structure": {"origin_choice": 2, "cell": {"a": 3.586, "c": 6.105}, "sites": [["Ni", "2a", 0.75, 0.25, 0], ["Rh", "2c", 0.25, 0.25, 0.3618], ["As", "2c", 0.25, 0.25, 0.7493]], "relaxed_in": "r²SCAN", "starting_structure": "a measured one from the Crystallography Open Database"}, "values": {"has_imaginary_modes": false, "highest_frequency_cm-1": 317, "optical_frequencies_at_gamma_cm-1": [101, 101, 126, 126, 155, 155, 166, 185, 208, 212, 212, 287, 287, 289, 294], "frequencies_at_zone_boundary_cm-1": {"Z": [64, 64, 64, 64, 129, 129, 132, 143, 143, 167, 172, 184, 217, 217, 287, 287, 306, 312], "M": [91, 91, 110, 110, 136, 136, 142, 142, 148, 148, 213, 213, 235, 235, 246, 246, 317, 317], "R": [106, 106, 115, 115, 118, 118, 135, 135, 173, 173, 227, 227, 246, 246, 253, 253, 289, 289], "A": [107, 107, 117, 117, 125, 125, 142, 142, 147, 147, 203, 203, 239, 239, 249, 249, 311, 311], "X": [111, 111, 117, 117, 122, 122, 139, 139, 175, 175, 208, 208, 245, 245, 252, 252, 293, 293]}, "dispersion_cm-1": {"(ζ, 0, 0)": {"ζ = 0": [0, 0, 0, 101, 101, 126, 126, 155, 155, 166, 185, 208, 212, 212, 287, 287, 289, 294], "ζ = 1/8*": [30, 32, 57, 107, 110, 127, 129, 153, 159, 166, 182, 211, 214, 225, 277, 284, 292, 294], "ζ = 1/4": [61, 63, 95, 120, 128, 131, 133, 148, 163, 168, 179, 218, 221, 246, 264, 275, 291, 296], "ζ = 3/8*": [89, 91, 110, 125, 127, 133, 142, 143, 165, 174, 187, 222, 231, 252, 255, 261, 292, 294], "ζ = 1/2": [111, 111, 117, 117, 122, 122, 139, 139, 175, 175, 208, 208, 245, 245, 252, 252, 293, 293]}, "(ζ, ζ, 0)": {"ζ = 0": [0, 0, 0, 101, 101, 126, 126, 155, 155, 166, 185, 208, 212, 212, 287, 287, 289, 294], "ζ = 1/8*": [38, 43, 79, 100, 126, 128, 132, 154, 161, 166, 179, 213, 219, 230, 273, 276, 292, 299], "ζ = 1/4": [66, 85, 98, 120, 120, 138, 148, 161, 163, 171, 179, 223, 231, 237, 244, 267, 294, 308], "ζ = 3/8*": [85, 104, 104, 117, 133, 134, 136, 151, 152, 165, 208, 213, 230, 237, 241, 257, 308, 315], "ζ = 1/2": [91, 91, 110, 110, 136, 136, 142, 142, 148, 148, 213, 213, 235, 235, 246, 246, 317, 317]}, "(0, 0, ζ)": {"ζ = 0": [0, 0, 0, 101, 101, 126, 126, 155, 155, 166, 185, 208, 212, 212, 287, 287, 289, 294], "ζ = 1/8*": [17, 17, 41, 98, 98, 127, 127, 153, 153, 167, 184, 205, 213, 213, 287, 287, 291, 297], "ζ = 1/4*": [33, 33, 80, 89, 89, 129, 129, 148, 148, 169, 183, 196, 215, 215, 287, 287, 298, 303], "ζ = 3/8*": [49, 49, 77, 77, 114, 130, 130, 144, 144, 171, 179, 184, 216, 216, 287, 287, 304, 310], "ζ = 1/2": [64, 64, 64, 64, 129, 129, 132, 143, 143, 167, 172, 184, 217, 217, 287, 287, 306, 312]}}, "density_of_states": {"bin_width_cm-1": 20, "percent_of_modes": [0, 0, 1, 2, 6, 13, 15, 9, 10, 3, 7, 8, 10, 4, 7, 5]}, "mean_frequency_cm-1": 181, "mean_frequency_by_element_cm-1": {"Ni": 204, "Rh": 137, "As": 202}, "debye_temperature_of_the_mean_frequency_K": 347, "widest_gap_cm-1": 0, "zero_point_energy_meV_per_atom": 33.6, "vibrational_free_energy_meV_per_atom": {"50 K": 33, "100 K": 30, "200 K": 13, "298 K": -14, "600 K": -141, "1000 K": -369}, "vibrational_entropy_J_per_K_mol_atoms": {"50 K": 2.4, "100 K": 9.5, "200 K": 22.4, "298 K": 31.3, "600 K": 48.1, "1000 K": 60.7}, "isochoric_heat_capacity_J_per_K_mol_atoms": {"50 K": 6.0, "100 K": 14.8, "200 K": 21.4, "298 K": 23.2, "600 K": 24.5, "1000 K": 24.8}, "isochoric_specific_heat_at_298_K_J_per_g_K": 0.295, "mean_on_site_force_constant_N_per_m": {"Ni": 158, "Rh": 129, "As": 202}, "rms_displacement_along_one_axis_at_298_K_Å": {"Ni": 0.073, "Rh": 0.076, "As": 0.067}, "rms_displacement_along_one_axis_at_0_K_Å": {"Ni": 0.04, "Rh": 0.037, "As": 0.036}, "rms_displacement_by_axis_at_298_K_Å": {"Ni": {"c": 0.078, "perpendicular to c": 0.07}, "Rh": {"c": 0.064, "perpendicular to c": 0.081}, "As": {"c": 0.059, "perpendicular to c": 0.071}}}, "ground_state": {"method": "r²SCAN", "program": "dft", "energy_above_hull_meV_per_atom": 0, "magnetic_order": "none"}, "notes_on_the_results": {"notes": ["The zone's boundary is listed only where a wave doubles the cell. The softest mode there has 95% of its kinetic energy on Rh, and moves the atoms mostly perpendicular to c. Rh moves furthest.", "The spectrum has no gap wider than 6 cm⁻¹."]}, "run_times": {"this_property": ["r²SCAN single point (6 atoms, 1,152 k-points): 12 s on 4 vCPUs (AMD EPYC).", "r²SCAN single point, 37 runs: from 22 s (6 atoms, 1,152 k-points) to 1.8 min (24 atoms, 288 k-points) on 16 vCPUs (AMD EPYC), summing to 41 min.", "phonopy, phonon spectrum and thermal properties from given force constants (6 atoms): 2 s on 4 vCPUs (AMD EPYC).", "phonopy, phonon density of states from given force constants (6 atoms): 1 s on 4 vCPUs (AMD EPYC).", "phonopy, phonon dispersion from given force constants (6 atoms): 2 s on 4 vCPUs (AMD EPYC).", "Together these used 11 vCPU-hours."]}}